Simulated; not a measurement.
{"formula": "BaCuP", "space_group": "I4_1md", "property": "band gap", "method": {"name": "HSE06, without phonons or spin–orbit coupling, but for the values that name the coupling", "program": "dft", "known_error": "In our tests on 80 compounds of Cu or Ag, HSE06 missed the measured gap by 0.35 eV on average, and was usually too narrow."}, "notes": ["HSE06's band edges were sought on its k-mesh, at points where the ground state's bands lie at or near their edges, and where its own levels pointed to a narrower gap. So a place that symmetry doesn't fix is usually taken from those bands, and is only rough.", "Coordinates of k are in the reciprocal axes of the conventional cell."], "caution": "The crystal's structure or ground state is in some doubt; see the notes after the results.", "structure": {"cell": {"a": 4.376, "c": 14.52}, "sites": [["Ba", "4a", 0, 0, 0], ["Cu", "4a", 0, 0, 0.4153], ["P", "4a", 0, 0, 0.5816]], "relaxed_in": "r²SCAN", "starting_structure": "a calculated one from the Alexandria database"}, "values": {"band_gap_eV": 0.89, "gap_type": "indirect, but nearly direct", "valence_top_at": "near k = (0.1, 0, 0)", "conduction_bottom_at": "Γ", "least_direct_gap_eV": 0.91, "least_direct_gap_at": "Γ", "band_gap_with_spin_orbit_eV": 0.89}, "ground_state": {"method": "r²SCAN", "program": "dft", "energy_above_hull_meV_per_atom": 52, "band_gap_eV": 0.38, "magnetic_order": "none"}, "notes_on_the_results": {"notes": ["At their nearest, the two edges' k-points lie 0.14 Å⁻¹ apart.", "Spin–orbit coupling doesn't change the gap in r²SCAN on this structure, and so is taken not to change HSE06's.", "The remaining notes are on the crystal's structure and ground state.", "The crystal lies 52 meV per atom above another structure of this formula, one from the Materials Project in space group P6_3/mmc."]}, "run_times": {"this_property": ["HSE06 single point with band energies (6 atoms, 147 k-points, bands at 4 k-points): 17 s on 16 vCPUs (Intel Xeon).", "r²SCAN+SOC single point with band energies (6 atoms, 100 k-points, with a search for the band edges over many further k-points): 13 s on 16 vCPUs (Intel Xeon).", "Together these used 8.0 vCPU-minutes.", "Of these, the runs added for a study of the band edges with spin–orbit coupling (methods run: r²SCAN+SOC) used 3.5 vCPU-minutes.", "A calculation may also rest on runs that weren't added for it."]}}